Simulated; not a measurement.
{"formula": "(H3O)CdCl3", "space_group": "Pnma", "property": "effective masses", "method": {"name": "r²SCAN+rVV10 without spin–orbit coupling or phonons, as the bare bands' conductivity masses, averaged over each edge's carriers at 300 K", "program": "The DFT code and BoltzTraP2 26.3.1", "known_error": "In our tests against HSE06 with spin–orbit coupling, r²SCAN's mean masses were 8% off for the electrons of 12 semiconductors and 13% off for the holes of nine, which were mostly too light."}, "notes": ["A carrier's mass is the harmonic mean over directions.", "The distance to the next band is the least at one k-point, among the states within 0.1 eV of the edge.", "Values are capped at 50 mₑ. A heavier mass is only rough, and the interpolation's noise can make it far too light.", "Coordinates of k are in the reciprocal axes of the conventional cell.", "The remaining notes are on the crystal's structure and ground state.", "The gap in r²SCAN+rVV10 is typically 20 to 30% too narrow, by our tests."], "caution": "The crystal's structure or ground state is in some doubt; see the notes after the results.", "structure": {"cell": {"a": 8.803, "b": 4.044, "c": 14.829}, "sites": [["Cd", "4c", 0.2025, 0.25, 0.026], ["O", "4c", 0.4505, 0.25, 0.799], ["H", "4c", 0.4374, 0.25, 0.7321], ["H", "8d", 0.0197, 0.0546, 0.6883], ["Cl", "4c", -0.0153, 0.25, 0.9031], ["Cl", "4c", 0.1566, 0.25, 0.4635], ["Cl", "4c", 0.3108, 0.25, 0.1891]], "relaxed_in": "r²SCAN+rVV10", "starting_structure": "a calculated one from the Materials Project"}, "values": {"electron_mass_mₑ": 0.45, "electron_masses_by_direction_mₑ": {"along b": 0.39, "along a": 0.48, "along c": 0.51}, "electron_density_of_states_mass_mₑ": 0.45, "effective_density_of_conduction_states_at_300_K_per_cm3": 7.5e+18, "conduction_bottom_at": "Γ", "distance_to_the_next_conduction_band_eV": 0.43, "hole_mass_mₑ": 2.7, "hole_masses_by_direction_mₑ": {"along a": 1.6, "along b": 2.0, "along c": "over 50"}, "hole_density_of_states_mass_mₑ": 6.4, "effective_density_of_valence_states_at_300_K_per_cm3": 4.1e+20, "valence_top_at": "near k = (0, 0.18, 0)", "distance_to_the_next_valence_band_eV": 0.0}, "ground_state": {"method": "r²SCAN+rVV10", "program": "dft", "energy_above_hull_meV_per_atom": 26, "magnetic_order": "none"}, "notes_on_the_results": {"notes": ["Holes, whose edge lies at a point near k = (0, 0.18, 0): 1.57 mₑ along a, 2.03 along b and 450 along c, with a harmonic mean of 2.65. Their density-of-states mass, with all bands and valleys, is 6.41 mₑ. At the edge's own wavevector, the next band lies 0.01 eV lower. Among the states within 0.1 eV of the edge, that vertical distance falls to zero.", "The remaining notes are on the crystal's structure and ground state.", "The crystal's relaxation moved far from the starting structure."]}, "run_times": {"this_property": ["r²SCAN+rVV10 single point with band energies, 6 runs (32 atoms, 20 k-points): from 11 s (bands at 30 k-points) to 55 s (bands at 320 k-points) on 16 vCPUs (AMD EPYC), summing to 2.8 min.", "r²SCAN+rVV10 single point with band energies (32 atoms, 20 k-points, bands at 1 k-point): 25 s on 4 vCPUs (AMD EPYC).", "BoltzTraP2, band interpolation and Boltzmann transport (32 atoms, 12 bands, 285 irreducible k-points): 20 s on 4 vCPUs (AMD EPYC).", "Together these used 47 vCPU-minutes."]}}